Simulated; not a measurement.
{"formula": "ScPa3N6", "space_group": "Cmc2_1", "property": "relaxed structure and formation energy", "method": {"name": "r²SCAN", "program": "dft", "known_error": "On compounds of Pa to Cm in our tests, with or without rVV10, it missed over 50 measured formation enthalpies by 0.07 to 0.08 eV per atom and 147 volumes by 2.2% on average. Its competing phases and elements may have used any of our builds. Put on one zero, their energies agreed within 0.13 meV per atom in nine of ten, but about one magnetic run in fifty ended in another state."}, "notes": ["A learned potential took the relaxation's first steps, and DFT finished it. No distortion of lower symmetry was looked for, except any that an order of spins or orbitals brings, so the crystal may be unstable against one.", "The values with spin–orbit coupling rest on a further run, with no atom moved. All the others leave it out. With Pa to Cm we haven't tested the coupling's effect on the formation energy against measurement, and it can differ much between functionals and between programs.", "The hull is built from a list of measured and predicted phases of these elements, in the same method. Most of those were relaxed by a learned potential and then loosely by DFT, which in a few left the potential's cell as it was.", "In our tests the cohesive energies of 22 transition metals missed by 0.4 eV per atom on average, and a compound carries its elements' errors in proportion.", "In our tests the cohesive energies of Th to Cm missed by up to 1 eV per atom.", "A label such as Pa1 counts that element's sites, in the structure's order.", "The formation energy is relative to hcp Sc (ferromagnetic in r²SCAN, unlike the real metal; the moments lower that metal by about 40 meV per Sc atom), tetragonal Pa and N₂ molecules.", "Our list of phases has no other structure of this formula, so none was compared.", "Few compounds of Pa have been made, so a missing competing phase is likelier than usual.", "Protactinium has no stable isotope, so this crystal is radioactive.", "The gap in r²SCAN is typically 20 to 30% too narrow, by our tests."], "values": {"formation_energy_eV_per_atom": -1.926, "energy_above_hull_meV_per_atom": 45, "cohesive_energy_eV_per_atom": 7.12, "band_gap_eV": 1.72, "gap_is_direct": false, "least_direct_gap_eV": 1.8, "density_g_per_cm3": 9.59, "volume_Å3_per_atom": 14.23, "magnetic_order": "none", "formation_energy_with_spin_orbit_eV_per_atom": -1.952, "band_gap_with_spin_orbit_eV": 1.67, "least_direct_gap_with_spin_orbit_eV": 1.74, "dimensions_of_bonding": 3, "is_polar": true, "nearest_neighbours_Å": {"Sc–N": 2.1, "Pa–N": 2.24}, "neighbours": {"Sc": "5 N at 2.10 to 2.41 Å and 9 Pa at 3.29 to 3.69 Å", "Pa1": "7 N at 2.24 to 2.43 Å, 1 Sc at 3.53 Å and 8 Pa at 3.60 to 3.72 Å", "Pa2": "7 N (6 at 2.27 to 2.34 and 1 at 2.94 Å), 4 Sc at 3.29 to 3.69 Å and 6 Pa at 3.60 to 3.81 Å", "N1": "2 Sc at 2.23 and 2.41 Å and 4 Pa (2 at 2.34 and 2 at 2.94 Å)", "N2 and N3": "1 Sc at 2.10 to 2.14 Å and 3 Pa at 2.24 to 2.43 Å", "N4": "4 Pa at 2.30 to 2.36 Å"}, "lowest_mixture_of_other_formulas": [{"formula": "Pa7N12", "space_group": "R-3", "share_of_atoms": 0.559, "formation_energy_eV_per_atom": -1.9, "structure_is_by_analogy": true}, {"formula": "Pa16N25", "space_group": "R3", "share_of_atoms": 0.241, "formation_energy_eV_per_atom": -1.964, "structure_is_by_analogy": true}, {"formula": "ScN", "space_group": "Fm-3m", "share_of_atoms": 0.2, "formation_energy_eV_per_atom": -2.18, "structure_is_from": "the Materials Project"}], "energy_above_that_mixture_meV_per_atom": 45}, "structure": {"cell": {"a": 9.066, "b": 11.156, "c": 5.629}, "sites": [["Sc", "4a", 0, 0.1623, 0], ["Pa", "4a", 0, 0.3928, 0.4292], ["Pa", "8b", 0.1988, 0.1149, 0.4802], ["N", "4a", 0, 0.0244, 0.2861], ["N", "4a", 0, 0.2221, 0.6393], ["N", "8b", 0.1562, 0.2598, 0.1974], ["N", "8b", 0.1587, 0.4866, 0.7036]], "relaxed_in": "r²SCAN", "before_relaxation": {"source": "a calculated one from the Alexandria database", "space_group": "Cmc2_1", "cell": {"a": 9.092, "b": 11.189, "c": 5.646}, "sites": [["Sc", "4a", 0, 0.1626, 0], ["Pa", "4a", 0, 0.3928, 0.4289], ["Pa", "8b", 0.1988, 0.1149, 0.4801], ["N", "4a", 0, 0.0246, 0.2869], ["N", "4a", 0, 0.2215, 0.6382], ["N", "8b", 0.1561, 0.2603, 0.1983], ["N", "8b", 0.1585, 0.4867, 0.7034]]}}, "notes_on_the_results": {"notes": ["Through its 5 N, Sc shares edges with 7 Pa, and corners with 2 Sc (Sc–N–Sc 164°) and 3 Pa. Through its 7 N, Pa1 shares edges with 1 Sc and 8 Pa, and corners with 1 Sc and 2 Pa. Through its 7 N, Pa2 shares a face with 1 Pa, edges with 3 Sc and 5 Pa, and corners with 1 Sc and 5 Pa.", "No moments survive from a start with parallel spins.", "The band gap is indirect, from a point near k = (0.58, 0, 0) to a point near k = (0, 1, 0.3). The least direct gap lies at a point near k = (0.58, 0, 0). Here k is in the reciprocal axes of the conventional cell."]}, "run_times": {"relaxation_and_ground_state": ["The learned potential PET-MAD, first guess at the structure, which DFT may not use (20 atoms): 12 s on 4 vCPUs (AMD EPYC).", "r²SCAN single point, 3 runs (20 atoms): from 19 s (24 k-points) to 51 s (128 k-points) on 4 vCPUs (Intel Xeon), summing to 1.9 min.", "r²SCAN relaxation (20 atoms, 36 k-points, 6 steps): 52 s on 4 vCPUs (Intel Xeon).", "r²SCAN single point with band energies (20 atoms, 36 k-points, bands at 56 k-points): 13 s on 16 vCPUs (Intel Xeon).", "r²SCAN single point with band energies, 2 runs (20 atoms, 36 k-points): 25 s (bands at 6 k-points) and 38 s (bands at 15 k-points) on 4 vCPUs (Intel Xeon).", "r²SCAN+SOC single point with band energies (20 atoms, 24 k-points, bands at 12 k-points): 99 s on 16 vCPUs (Intel Xeon).", "Together these used 46 vCPU-minutes."]}}